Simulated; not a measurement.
{"material": "amorphous In₇₄Si₁₈Sn₈ oxide", "family": "amorphous oxide semiconductors", "design": {"base": "In", "second": "Si", "second_percent": 18, "third": "Sn", "third_percent": 8, "fourth": null, "fourth_percent": 0}, "nominal_atomic_percent": {"In": 28.14, "O": 61.98, "Si": 6.84, "Sn": 3.04}, "method": "The learned potential PET-MAD-S 1.6 cooled 6 melts of about 100 atoms (starting temperature 3200 to 3800 K) at 71 to 85 K/ps, with its pressure corrected to DFT's, to 45% of their starting temperature, and then to 300 K in a few ps. r²SCAN+rVV10 then relaxed each glass's atoms and volume at 0 K. Springs kept the hot anions from pairing. So fast a quench leaves more disorder than a real glass has, and the composition may really crystallise or unmix. VASP then calculated the cells in r²SCAN+rVV10 at one k-point, without spin. A cell counts as relaxed if no force is over 0.15 eV/Å. A learned potential proposes how the ions follow a strain or a field, and directions in which it slides are pinned. That can leave one cell's modulus a fifth too high. The moduli are Voigt's averages, an upper bound. Neighbours are counted within 1.32 times the cation's usual distance to its three nearest anions, and their means are over the cations. The mean bond length averages each kind of bond's median. The formation energy is from the elements' crystals and molecules, whose runs had their own cutoff and k-meshes, with no correction. The electrons' responses are plain r²SCAN's. ε∞ is from our DFT code, by perturbation theory on a 3×3×3 mesh, with the cells as VASP had relaxed them. The ions' part of κ is VASP's, with Born charges from a finite field at one k-point. The spectrum is VASP's, of independent electrons on a 3×3×3 mesh, with the empty bands raised by HSE06's shift. Tauc's line is fitted where α is 30,000 to 200,000 per cm, and no gap is given where it ends well below the cells' lowest transitions. The index is at 633 nm, from our DFT code's ε∞, with that spectrum's dispersion.", "check_against_measurements": {"summary": "Against measurements on dense films and bulk glasses of oxides and oxynitrides, this method's mean error, and its root-mean-square error in a change, were: density 1% low and 5% (45 cases); Young's modulus 18% low and 21% (29 cases); index 1% high and 3% (34 cases); dielectric constant κ 3% low and 37% (76 cases); Tauc gap 13% low and 23% (31 cases, and 1 with no value). Over amorphous materials of all sorts, they were 1% high and 2% for 50 bond lengths, and 1% high and 13% for 53 coordination numbers. No formation energy or thermal conductivity was compared. Those cases had ε∞ from VASP's finite field at one k-point, so the index and κ with our DFT code's ε∞ haven't been compared with measurements.", "properties": {"density": {"bar": "met", "least_change_taken_as_resolved": "12%"}, "Young's modulus": {"bar": "missed, with an error in a change of 21% (23% among films), against a bar of 11% and 64% for predicting no change", "least_change_taken_as_resolved": "26%"}, "refractive index": {"bar": "missed, with an error in a change of 4.1% among films, against a bar of 3.5% and 19% for predicting no change", "least_change_taken_as_resolved": "7%"}, "dielectric constant κ": {"bar": "missed, with an error in a change of 37% (45% among films), against a bar of 15% and 90% for predicting no change", "least_change_taken_as_resolved": "57%"}, "mean bond length": {"bar": "missed, with an error in a change of 2.7% among films, against a bar of 2% and 22% for predicting no change", "least_change_taken_as_resolved": "4%"}, "mean coordination number": {"bar": "missed, with an error in a change of 13% (15% among films), against a bar of 10% and 69% for predicting no change", "least_change_taken_as_resolved": "17%"}}}, "density_g_per_cm3": {"mean": 6.13, "standard_error": 0.067, "cells": 6}, "youngs_modulus_gpa": {"mean": 104.566, "standard_error": 5.819, "cells": 6}, "refractive_index": {"mean": 2.045, "standard_error": 0.017, "cells": 4}, "static_dielectric_constant": {"mean": 15.281, "standard_error": 1.67, "cells": 4}, "mean_coordination": {"mean": 5.388, "standard_error": 0.062, "cells": 6}, "mean_bond_length_angstrom": {"mean": 2.08, "standard_error": 0.007, "cells": 6}, "formation_energy_ev_per_atom": {"mean": -2.023, "standard_error": 0.004, "cells": 6}, "reuss_lower_bound_on_youngs_modulus_gpa": 96.981, "neighbours": {"In": {"O": {"number": 5.679, "median_distance_angstrom": 2.16}}, "O": {"In": {"number": 2.578, "median_distance_angstrom": 2.16}, "Si": {"number": 0.451, "median_distance_angstrom": 1.636}, "Sn": {"number": 0.276, "median_distance_angstrom": 2.059}}, "Si": {"O": {"number": 4.073, "median_distance_angstrom": 1.636}}, "Sn": {"O": {"number": 5.667, "median_distance_angstrom": 2.059}}}, "notes_on_the_results": {"remarks": ["HSE06's highest filled and lowest empty levels at Γ, which may be a defect's, lie 2.52, 2.22, 2.42, 2.63 eV apart in the cells. It puts the six levels on each side of the gap 1.10 eV further apart, on average, than r²SCAN does.", "No Tauc gap is given, since the fitted line ends below the cells' lowest transitions.", "The cells' own indices are 2.034, 2.090, 2.044, 2.010, and those cells' mean density is 6.120 g/cm³."]}, "run_times": ["r²SCAN response to a field in our DFT code, 4 runs (100 atoms): 26 to 32 s each on one H100."]}